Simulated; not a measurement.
{"formula": "Hf4InSn", "space_group": "Cmmm", "property": "relaxed structure and formation energy", "method": {"name": "r²SCAN", "program": "dft", "known_error": "On alloys and other crystals with few anions or none in our tests, it missed measured formation enthalpies by 0.05 eV per atom and volumes by 1.5% on average. Its competing phases and elements may have used any of our builds. Put on one zero, their energies agreed within 0.13 meV per atom in nine of ten, but about one magnetic run in fifty ended in another state."}, "notes": ["A learned potential took the relaxation's first steps, and DFT finished it. No distortion of lower symmetry was looked for, except any that an order of spins or orbitals brings, so the crystal may be unstable against one.", "The values with spin–orbit coupling rest on a further run, with no atom moved. All the others leave it out.", "The hull is built from a list of measured and predicted phases of these elements, in the same method. Most of those were relaxed by a learned potential and then loosely by DFT, which in a few left the potential's cell as it was.", "In our tests the cohesive energies of 22 transition metals missed by 0.4 eV per atom on average, and a compound carries its elements' errors in proportion.", "The states at the Fermi level are averaged over about 0.1 eV.", "A label such as Hf1 counts that element's sites, in the structure's order.", "The formation energy is relative to hcp Hf, tetragonal In and grey Sn.", "Our list of phases has no other structure of this formula, so none was compared.", "r²SCAN puts grey tin, the reference for Sn, about 0.1 eV per atom too far below white tin, the metal (against the real difference in Mehl et al., arXiv:2010.07168). So a metal's formation energy can be about 0.1 eV too high for each Sn atom, as our fit to measured intermetallics also finds, with a wide scatter. That changes its energy above the hull only where elemental Sn is a competing phase."], "caution": "Some of these results are doubtful; see the notes after them.", "values": {"formation_energy_eV_per_atom": -0.263, "energy_above_hull_meV_per_atom": 44, "cohesive_energy_eV_per_atom": 5.45, "band_gap_eV": 0.0, "states_at_fermi_level_per_eV_per_atom": 0.4, "unenhanced_sommerfeld_coefficient_mJ_per_K2_per_mol_of_atoms": 0.94, "density_g_per_cm3": 12.07, "volume_Å3_per_atom": 21.72, "magnetic_order": "none", "formation_energy_with_spin_orbit_eV_per_atom": -0.267, "band_gap_with_spin_orbit_eV": 0.0, "states_at_fermi_level_with_spin_orbit_per_eV_per_atom": 0.41, "dimensions_of_bonding": 3, "is_polar": false, "nearest_neighbours_Å": {"Hf–In": 3.04, "Hf–Sn": 3.04}, "neighbours": {"Hf1": "2 Sn at 3.04 Å, 3 In (2 at 3.05 and 1 at 3.34 Å) and 9 Hf (4 at 3.05, 1 at 3.33 and 4 at 3.61 Å)", "Hf2": "2 In at 3.04 Å, 3 Sn (2 at 3.05 and 1 at 3.35 Å) and 9 Hf at 3.05 to 3.61 Å", "In": "10 Hf (4 at 3.04, 4 at 3.05 and 2 at 3.34 Å)", "Sn": "10 Hf (4 at 3.04, 4 at 3.05 and 2 at 3.35 Å)"}, "shortest_distances_of_other_pairs_Å": {"In–Sn": 3.61}, "lowest_mixture_of_other_formulas": [{"formula": "Hf5Sn3", "space_group": "P6_3/mcm", "share_of_atoms": 0.444, "formation_energy_eV_per_atom": -0.433, "structure_is_from": "the Materials Project"}, {"formula": "Hf2In", "space_group": "I4/mmm", "share_of_atoms": 0.333, "formation_energy_eV_per_atom": -0.22, "structure_is_by_analogy": true}, {"formula": "Hf3In", "space_group": "I4/mmm", "share_of_atoms": 0.222, "formation_energy_eV_per_atom": -0.185, "structure_is_by_analogy": true}], "energy_above_that_mixture_meV_per_atom": 44}, "structure": {"cell": {"a": 5.104, "b": 10.02, "c": 5.096}, "sites": [["Hf", "4i", 0, 0.3338, 0], ["Hf", "4j", 0, 0.1658, 0.5], ["In", "2a", 0, 0, 0], ["Sn", "2c", 0.5, 0, 0.5]], "relaxed_in": "r²SCAN", "before_relaxation": {"source": "a calculated one from the Alexandria database", "space_group": "Cmmm", "cell": {"a": 5.123, "b": 10.079, "c": 5.112}, "sites": [["Hf", "4i", 0, 0.3335, 0], ["Hf", "4j", 0, 0.1666, 0.5], ["In", "2a", 0, 0, 0], ["Sn", "2c", 0.5, 0, 0.5]]}}, "notes_on_the_results": {"notes": ["In a separate calculation of its elastic constants at 0 K, a strain lowered the structure's energy, so it came out mechanically unstable. These values are for it undistorted.", "No lower state came from starting with parallel spins."]}, "run_times": {"relaxation_and_ground_state": ["The learned potential PET-MAD, first guess at the structure, which DFT may not use (6 atoms): 16 s on 4 vCPUs (AMD EPYC).", "r²SCAN single point, 5 runs (6 atoms): from 13 s (96 k-points, spin-polarised) to 40 s (256 k-points, spin-polarised, light settings) on 4 vCPUs (Intel Xeon), summing to 1.9 min.", "r²SCAN relaxation (6 atoms, 288 k-points, 6 steps): 25 s on 4 vCPUs (Intel Xeon).", "r²SCAN relaxation (6 atoms, 768 k-points, 4 steps): 15 s on 16 vCPUs (Intel Xeon).", "r²SCAN single point with band energies (6 atoms, 320 k-points, bands at 277 k-points): 26 s on 16 vCPUs (Intel Xeon).", "r²SCAN single point with density of states (6 atoms, 162 k-points, 1,296-point k-mesh for the density of states): 26 s on 4 vCPUs (Intel Xeon).", "r²SCAN+SOC single point with density of states (6 atoms, 162 k-points, 1,296-point k-mesh for the density of states): 32 s on 16 vCPUs (Intel Xeon).", "Together these used 32 vCPU-minutes."]}}